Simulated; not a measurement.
{"formula": "YPtSi2", "space_group": "Cmcm", "property": "relaxed structure and formation energy", "method": {"name": "r²SCAN", "program": "dft", "known_error": "On alloys and other crystals with few anions or none in our tests, it missed measured formation enthalpies by 0.05 eV per atom and volumes by 1.5% on average. Its competing phases and elements may have used any of our builds. Put on one zero, their energies agreed within 0.13 meV per atom in nine of ten, but about one magnetic run in fifty ended in another state."}, "notes": ["A learned potential took the relaxation's first steps, and DFT finished it. No distortion of lower symmetry was looked for, except any that an order of spins or orbitals brings, so the crystal may be unstable against one.", "The values with spin–orbit coupling rest on a further run, with no atom moved. All the others leave it out.", "The hull is built from a list of measured and predicted phases of these elements, in the same method. Most of those were relaxed by a learned potential and then loosely by DFT, which in a few left the potential's cell as it was.", "In our tests the cohesive energies of 22 transition metals missed by 0.4 eV per atom on average, and a compound carries its elements' errors in proportion.", "The states at the Fermi level are averaged over about 0.1 eV.", "A label such as Si1 counts that element's sites, in the structure's order.", "The formation energy is relative to hcp Y (ferromagnetic in r²SCAN, unlike the real metal; the moments lower that metal by about 40 meV per Y atom), fcc Pt and diamond Si."], "caution": "Some of these results are doubtful; see the notes after them.", "structure": {"cell": {"a": 4.114, "b": 16.895, "c": 4.157}, "sites": [["Y", "4c", 0, 0.102, 0.25], ["Pt", "4c", 0, 0.3246, 0.25], ["Si", "4c", 0, 0.4652, 0.25], ["Si", "4c", 0, 0.7491, 0.25]], "relaxed_in": "r²SCAN", "before_relaxation": {"source": "a calculated one from the Open Quantum Materials Database", "space_group": "Cmcm", "cell": {"a": 4.136, "b": 16.924, "c": 4.181}, "sites": [["Y", "4c", 0, 0.1015, 0.25], ["Pt", "4c", 0, 0.3248, 0.25], ["Si", "4c", 0, 0.4657, 0.25], ["Si", "4c", 0, 0.7493, 0.25]]}}, "values": {"formation_energy_eV_per_atom": -1.048, "energy_above_hull_meV_per_atom": 0, "cohesive_energy_eV_per_atom": 5.83, "band_gap_eV": 0.0, "states_at_fermi_level_per_eV_per_atom": 0.3, "unenhanced_sommerfeld_coefficient_mJ_per_K2_per_mol_of_atoms": 0.7, "density_g_per_cm3": 7.82, "volume_Å3_per_atom": 18.06, "magnetic_order": "none", "formation_energy_with_spin_orbit_eV_per_atom": -1.048, "band_gap_with_spin_orbit_eV": 0.0, "states_at_fermi_level_with_spin_orbit_per_eV_per_atom": 0.3, "dimensions_of_bonding": 3, "is_polar": false, "nearest_neighbours_Å": {"Pt–Si": 2.38, "Y–Si": 3.09}, "neighbours": {"Y": "10 Si at 3.09 to 3.26 Å and 4 Pt at 3.18 Å", "Pt": "5 Si (1 at 2.38 and 4 at 2.42 Å) and 4 Y at 3.18 Å", "Si1": "1 Pt at 2.38 Å, 2 Si at 2.39 Å and 6 Y (2 at 3.09 and 4 at 3.14 Å)", "Si2": "4 Pt at 2.42 Å, 4 Si at 2.92 Å and 4 Y (2 at 3.23 and 2 at 3.26 Å)"}, "shortest_distances_of_other_pairs_Å": {"Pt–Pt": 3.86}, "lowest_mixture_of_other_formulas": [{"formula": "Y2Pt3Si5", "space_group": "Ibam", "share_of_atoms": 0.625, "formation_energy_eV_per_atom": -1.024, "structure_is_by_analogy": true}, {"formula": "Y2PtSi3", "space_group": "P6/mmm", "share_of_atoms": 0.375, "formation_energy_eV_per_atom": -1.089, "structure_is_by_analogy": true}], "energy_above_that_mixture_meV_per_atom": 0}, "notes_on_the_results": {"notes": ["Another structure of this formula, one built by analogy with a form of YPtGe₂, in space group Immm, lies 1 meV per atom above the crystal, which counts as a tie, and has nearly the same volume.", "The relaxed crystal is itself among the listed phases, one built by analogy with a form of CePtSi₂.", "No lower state came from starting with parallel spins."]}, "run_times": {"relaxation_and_ground_state": ["The learned potential PET-MAD, first guess at the structure, which DFT may not use (8 atoms): 11 s on 4 vCPUs (AMD EPYC).", "r²SCAN single point, 5 runs (8 atoms): from 8 s (280 k-points, light settings) to 17 s (576 k-points) on 4 vCPUs (AMD EPYC), summing to 63 s.", "r²SCAN relaxation, 2 runs (8 atoms): 9 s (270 k-points, 6 steps) and 10 s (576 k-points, 4 steps) on 16 vCPUs (AMD EPYC).", "r²SCAN single point with band energies (8 atoms, 320 k-points, bands at 281 k-points): 7 s on 16 vCPUs (AMD EPYC).", "r²SCAN single point with density of states (8 atoms, 189 k-points, 1,512-point k-mesh for the density of states): 8 s on 16 vCPUs (AMD EPYC).", "r²SCAN+SOC single point with density of states (8 atoms, 189 k-points, 1,512-point k-mesh for the density of states): 17 s on 16 vCPUs (AMD EPYC).", "Together these used 19 vCPU-minutes."]}}